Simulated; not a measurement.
{"material": "amorphous Si₅₇Sr₃₅Al₈ oxynitride with 36% N", "family": "silicate glasses and oxynitrides", "design": {"base": "Si", "second": "Sr", "second_percent": 35, "third": "Al", "third_percent": 8, "fourth": null, "fourth_percent": 0, "nitrogen": 36}, "nominal_atomic_percent": {"Al": 3.38, "N": 20.77, "O": 36.93, "Si": 24.11, "Sr": 14.8}, "method": "One cell of this glass, which learned potentials quenched from the melt and DFT then relaxed. One cell's values scatter about the glass's. Springs kept the hot anions from pairing. So fast a quench leaves more disorder than a real glass has, and the composition may really crystallise or unmix. VASP then calculated the cells in r²SCAN+rVV10 at one k-point, without spin. A cell counts as relaxed if no force is over 0.15 eV/Å. A learned potential proposes how the ions follow a strain or a field, and directions in which it slides are pinned. That can leave one cell's modulus a fifth too high. The moduli are Voigt's averages, an upper bound. Neighbours are counted within 1.32 times the cation's usual distance to its three nearest anions, and their means are over the cations. The mean bond length averages each kind of bond's median. The formation energy is from the elements' crystals and molecules, whose runs had their own cutoff and k-meshes, with no correction. The electrons' responses are plain r²SCAN's. The spectrum is of independent electrons on a finer mesh, with the empty bands raised by HSE06's shift. Tauc's line is fitted where α is 30,000 to 200,000 per cm, and no gap is given where it ends well below the cells' lowest transitions. The index is at 633 nm, from ε∞ in a finite field, with that spectrum's dispersion.", "check_against_measurements": {"summary": "Against measurements on dense films and bulk glasses of oxides and oxynitrides, this method's mean error, and its root-mean-square error in a change, were: density 1% low and 5% (45 cases); Young's modulus 18% low and 21% (29 cases); index 1% high and 3% (34 cases); dielectric constant κ 3% low and 37% (76 cases); Tauc gap 13% low and 23% (31 cases, and 1 with no value). Over amorphous materials of all sorts, they were 1% high and 2% for 50 bond lengths, and 1% high and 13% for 53 coordination numbers. No formation energy or thermal conductivity was compared.", "properties": {"density": {"bar": "met", "least_change_taken_as_resolved": "12%"}, "Young's modulus": {"bar": "missed, with an error in a change of 21% (23% among films), against a bar of 11% and 64% for predicting no change", "least_change_taken_as_resolved": "26%"}, "refractive index": {"bar": "missed, with an error in a change of 4.1% among films, against a bar of 3.5% and 19% for predicting no change", "least_change_taken_as_resolved": "7%"}, "dielectric constant κ": {"bar": "missed, with an error in a change of 37% (45% among films), against a bar of 15% and 90% for predicting no change", "least_change_taken_as_resolved": "45%"}, "Tauc gap": {"bar": "missed, with an error in a change of 23%, against a bar of 9% and 39% for predicting no change", "least_change_taken_as_resolved": "26%"}, "mean bond length": {"bar": "missed, with an error in a change of 2.7% among films, against a bar of 2% and 22% for predicting no change", "least_change_taken_as_resolved": "4%"}, "mean coordination number": {"bar": "missed, with an error in a change of 13% (15% among films), against a bar of 10% and 69% for predicting no change", "least_change_taken_as_resolved": "17%"}}}, "atoms_in_the_cell": {"Al": 4, "N": 22, "O": 38, "Si": 25, "Sr": 15}, "density_g_per_cm3": 3.467, "youngs_modulus_gpa": 99.78, "mean_coordination": 5.0, "mean_bond_length_angstrom": 2.137, "formation_energy_ev_per_atom": -2.407, "static_dielectric_constant": 9.086, "refractive_index": 1.771, "tauc_gap_ev": 4.815, "bulk_modulus_gpa": 58.818, "shear_modulus_gpa": 40.985, "electronic_dielectric_constant": 3.062, "hse06_gap_between_levels_at_gamma_ev": 4.117, "failures": [], "structure_from_the_learned_potential": {"cubic_cell_side_angstrom": 11.346, "positions_angstrom": {"Al": [[10.374, 9.974, 8.828], [4.707, 4.617, 9.103], [5.056, 2.765, 2.312], [8.788, 8.354, 7.598]], "N": [[0.719, 10.179, 8.346], [4.076, 2.897, 0.807], [6.843, 1.337, 5.095], [9.715, 6.405, 3.906], [6.832, 3.285, 2.232], [5.69, 2.965, 9.835], [1.873, 3.433, 10.444], [0.858, 7.258, 5.129], [9.017, 5.527, 1.463], [10.993, 7.583, 0.218], [5.906, 0.753, 0.316], [10.04, 3.6, 3.693], [5.789, 0.213, 8.667], [0.039, 5.182, 1.802], [5.052, 6.148, 8.147], [5.032, 0.958, 2.937], [10.979, 5.201, 6.026], [7.09, 8.086, 7.163], [3.509, 1.175, 10.199], [8.93, 3.034, 6.336], [6.8, 4.3, 5.108], [9.609, 8.326, 9.217]], "O": [[5.146, 10.334, 4.895], [1.33, 11.343, 0.202], [0.586, 6.843, 8.952], [5.087, 8.992, 8.721], [4.734, 4.26, 3.373], [3.637, 10.845, 1.232], [10.503, 2.303, 9.408], [8.569, 10.444, 1.471], [6.774, 5.898, 2.93], [6.641, 6.263, 0.354], [1.711, 1.518, 8.211], [8.004, 9.699, 3.995], [3.458, 10.023, 10.134], [10.146, 5.584, 10.359], [1.251, 0.19, 6.027], [4.425, 8.14, 6.437], [3.985, 1.287, 5.273], [2.9, 9.0, 4.42], [0.652, 9.356, 3.274], [7.84, 7.995, 1.997], [7.979, 1.552, 9.318], [9.725, 11.137, 10.058], [3.977, 5.193, 10.634], [1.635, 4.894, 3.984], [9.707, 7.801, 6.177], [2.615, 4.984, 1.418], [2.363, 5.173, 6.477], [5.124, 7.683, 4.017], [2.06, 7.097, 2.696], [6.486, 2.665, 7.369], [9.281, 1.9, 0.35], [9.252, 10.204, 7.369], [10.271, 0.829, 3.965], [1.083, 2.055, 3.023], [0.094, 2.691, 5.504], [3.3, 10.704, 7.648], [6.071, 9.904, 1.942], [3.495, 3.394, 8.349]], "Si": [[9.396, 1.418, 10.163], [10.695, 7.238, 9.909], [2.865, 11.198, 11.132], [10.095, 3.789, 5.465], [5.332, 0.764, 4.603], [3.099, 4.093, 0.099], [10.515, 6.726, 5.304], [7.597, 6.45, 1.596], [11.118, 2.191, 3.911], [1.718, 11.221, 7.557], [7.268, 2.851, 5.903], [4.446, 10.55, 8.837], [1.253, 5.588, 5.443], [5.21, 11.288, 1.598], [5.575, 7.688, 7.749], [1.54, 5.529, 2.472], [9.972, 5.116, 2.876], [1.578, 8.185, 3.857], [7.642, 9.55, 2.433], [10.446, 6.056, 0.614], [6.45, 4.333, 3.476], [2.638, 2.373, 9.332], [6.407, 1.824, 8.754], [4.47, 8.819, 4.931], [4.894, 1.938, 10.982]], "Sr": [[7.518, 7.287, 4.777], [10.427, 10.017, 5.028], [8.159, 1.332, 2.721], [0.259, 4.483, 8.699], [7.302, 10.276, 10.555], [2.453, 0.094, 3.644], [6.962, 10.617, 6.58], [7.637, 3.865, 11.29], [4.6, 6.547, 1.705], [2.508, 2.69, 6.135], [4.656, 5.527, 5.712], [10.909, 9.856, 0.999], [2.456, 8.144, 8.394], [10.327, 1.244, 7.219], [0.395, 2.291, 0.664]]}}, "structure_relaxed_by_dft": {"cubic_cell_side_angstrom": 11.335, "positions_angstrom": {"Al": [[10.36, 9.969, 8.819], [4.691, 4.595, 9.092], [5.051, 2.768, 2.312], [8.778, 8.346, 7.601]], "N": [[0.709, 10.166, 8.309], [4.072, 2.863, 0.805], [6.836, 1.332, 5.084], [9.696, 6.389, 3.916], [6.823, 3.297, 2.215], [5.675, 2.951, 9.823], [1.878, 3.407, 10.444], [0.859, 7.243, 5.139], [9.015, 5.516, 1.462], [10.995, 7.578, 0.235], [5.904, 0.721, 0.296], [10.033, 3.587, 3.689], [5.792, 0.202, 8.661], [0.049, 5.174, 1.82], [5.062, 6.118, 8.131], [5.043, 0.956, 2.921], [10.959, 5.181, 6.026], [7.077, 8.08, 7.163], [3.511, 1.138, 10.163], [8.908, 3.008, 6.325], [6.793, 4.301, 5.105], [9.592, 8.328, 9.228]], "O": [[5.147, 10.311, 4.882], [1.321, 0.014, 0.241], [0.595, 6.862, 8.952], [5.064, 8.98, 8.719], [4.726, 4.26, 3.365], [3.639, 10.814, 1.228], [10.496, 2.35, 9.417], [8.552, 10.44, 1.454], [6.775, 5.9, 2.93], [6.641, 6.276, 0.351], [1.69, 1.512, 8.194], [8.01, 9.704, 3.997], [3.411, 9.987, 10.121], [10.15, 5.579, 10.352], [1.253, 0.198, 5.993], [4.415, 8.128, 6.436], [3.971, 1.271, 5.246], [2.89, 8.993, 4.427], [0.638, 9.34, 3.287], [7.865, 7.986, 2.016], [7.974, 1.573, 9.286], [9.73, 11.162, 10.028], [3.982, 5.17, 10.632], [1.662, 4.881, 4.007], [9.691, 7.792, 6.182], [2.63, 4.97, 1.428], [2.345, 5.167, 6.518], [5.107, 7.659, 4.015], [2.062, 7.082, 2.71], [6.45, 2.657, 7.347], [9.246, 1.923, 0.352], [9.23, 10.195, 7.371], [10.308, 0.81, 3.857], [1.128, 2.099, 3.023], [0.079, 2.667, 5.498], [3.29, 10.704, 7.635], [6.063, 9.878, 1.964], [3.481, 3.377, 8.335]], "Si": [[9.38, 1.448, 10.149], [10.689, 7.247, 9.917], [2.849, 11.174, 11.127], [10.072, 3.774, 5.461], [5.328, 0.757, 4.584], [3.102, 4.069, 0.11], [10.501, 6.714, 5.31], [7.601, 6.444, 1.601], [11.126, 2.194, 3.891], [1.71, 11.215, 7.529], [7.25, 2.844, 5.889], [4.424, 10.549, 8.841], [1.247, 5.573, 5.461], [5.213, 11.263, 1.592], [5.564, 7.676, 7.757], [1.554, 5.506, 2.486], [9.961, 5.107, 2.881], [1.57, 8.17, 3.869], [7.639, 9.543, 2.432], [10.451, 6.048, 0.623], [6.444, 4.335, 3.468], [2.626, 2.352, 9.319], [6.388, 1.821, 8.734], [4.461, 8.807, 4.927], [4.891, 1.912, 10.968]], "Sr": [[7.517, 7.296, 4.769], [10.407, 10.04, 5.033], [8.146, 1.335, 2.702], [0.312, 4.508, 8.688], [7.322, 10.269, 10.51], [2.438, 0.091, 3.603], [6.951, 10.609, 6.581], [7.616, 3.899, 11.244], [4.591, 6.553, 1.683], [2.504, 2.678, 6.11], [4.637, 5.539, 5.7], [10.895, 9.853, 1.052], [2.432, 8.155, 8.316], [10.335, 1.253, 7.261], [0.37, 2.3, 0.673]]}}, "run_times": ["melt and quench on the learned potential PET-MAD-S 1.6 (with VASP's single points, to correct its pressure), 6 runs (97 to 104 atoms): 3,644 to 7,431 s each on 4 vCPUs (AMD EPYC, Intel Xeon).", "r²SCAN+rVV10 relaxation in VASP, 6 runs (97 to 104 atoms): 260 to 1,908 s each on 16 vCPUs (AMD EPYC, Intel Xeon).", "r²SCAN response to a field in VASP, 4 runs (97 to 104 atoms): 1,197 to 3,197 s each on 16 vCPUs (AMD EPYC, Intel Xeon).", "r²SCAN+rVV10 force constants in VASP, 4 runs (97 to 104 atoms): 532 to 775 s each on 16 vCPUs (AMD EPYC, Intel Xeon).", "r²SCAN+rVV10 elastic constants in VASP, 6 runs (97 to 104 atoms): 666 to 1,323 s each on 16 vCPUs (AMD EPYC, Intel Xeon).", "HSE06 levels in VASP, 4 runs (97 to 104 atoms): 185 to 257 s each on 16 vCPUs (AMD EPYC, Intel Xeon).", "r²SCAN optical spectrum in VASP, 4 runs (97 to 104 atoms): 630 to 2,192 s each on 16 vCPUs (AMD EPYC, Intel Xeon)."]}